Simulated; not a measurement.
{"formula": "Ca5(PO4)3F", "space_group": "P6_3/m", "property": "the elastic constants, and the bulk, shear and Young's moduli", "method": {"name": "small strains, starting from the crystal as relaxed in r²SCAN+rVV10", "program": "our DFT code", "run_in": "r²SCAN+rVV10", "as_run": ["Our DFT code strained the relaxed crystal, in r²SCAN+rVV10."], "in_general": "The cell is strained slightly along each independent direction, its atoms are relaxed, and the elastic constants are read from the stresses, in the ground state's own method and magnetic order. The moduli are Hill's means for a dense polycrystal at 0 K. They say how a perfect crystal gives at first, and nothing of when it yields or breaks. Our DFT code, VASP or ABINIT gives the forces and stresses, and our own scripts fit the constants to them. Outside our DFT code they also relax the atoms, and they correct VASP's stress for its cutoff."}, "notes": ["Our DFT code strained the relaxed crystal, in r²SCAN+rVV10."], "values": {"bulk_modulus_in_GPa": 100, "shear_modulus_in_GPa": 46, "Young's_modulus_in_GPa": 120}, "structure": {"cell": {"a": 9.317, "c": 6.852}, "sites": [["Ca", "4f", "1/3", "2/3", 0.0007], ["Ca", "6h", 0.007, 0.2484, 0.25], ["P", "6h", 0.3986, 0.3683, 0.25], ["O", "6h", 0.1584, 0.6739, 0.25], ["O", "6h", 0.5324, 0.1224, 0.25], ["O", "12i", 0.0864, 0.3415, 0.5692], ["F", "2a", 0, 0, 0.25]], "relaxed_in": "r²SCAN+rVV10", "starting_structure": "a measured one from the Crystallography Open Database"}, "notes_on_the_results": {"notes": ["Elastic constants in GPa (atoms relaxed under strains of about 1%, x along a and y in the plane of a and b): C₁₁ = 160, C₁₂ = 54.5, C₁₃ = 68.2, C₃₃ = 203, C₄₄ = 35.7.", "A polycrystal, by Hill's mean: bulk modulus 99.6 GPa, shear modulus 46.0 GPa, Young's modulus 120 GPa, Poisson's ratio 0.30."]}, "run_times": {"this_calculation": ["Our DFT code, r²SCAN+rVV10 relaxation in a fixed cell for the elastic constants, 5 runs (42 atoms, 80 k-points): from 13 s (2 steps) to 97 s (7 steps) on 16 vCPUs (AMD EPYC), summing to 3.9 min."]}}